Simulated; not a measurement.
{"film": "amorphous WO₃", "guest": "Ru", "charge": "0", "method": "Plane-wave PAW DFT in our DFT code, at Γ, in fixed periodic cells with one added atom of the guest. Many starts were proposed by a learned potential, and r²SCAN found every structure here, with a cutoff of 330 eV, coarse grids and a held total spin. Energies are single points at those structures, with a free spin and the program's search for lower electronic states, in r²SCAN, r²SCAN+rVV10 and PBEsol at 570 eV, and in HSE06 and DD-PBE0 at 510 eV. (The cutoffs are smooth, and the program's warnings quote their upper ends, 10% higher.) Another method may prefer another site, spin or path than r²SCAN's. DD-PBE0 is PBE0 with 1/ε∞ of exact exchange, here 0.29. A full shell with a wide gap was tested for a magnetic state only in r²SCAN. There is no spin–orbit coupling, and no thermal or zero-point term. A cell's highest filled and lowest empty Kohn–Sham levels are given where they lie at the guest, shifted for its images, which can put them outside the gap.", "cells": "The film is modelled by 6 periodic cells, with no surface, which were chosen from 7 for a low energy and a wide gap. First the learned potential PET-MAD-S 1.6 quenched them from the melt at a median rate of about 70 K/ps, with springs to keep hot anions from pairing. r²SCAN, in an earlier build of our DFT code, then aged each by keeping whichever of over 100 local disturbances lowered it, and r²SCAN+rVV10 relaxed it to zero stress. The cells that are wide enough to use are open ones, with large voids and many terminal O. This record uses 2 of them.", "check_against_measurements": "This film and charge haven't been checked. In the method's main check, which it missed, singly charged ions' barriers in SiO₂ and As₂Se₃ were about a quarter too low. Six looser comparisons were from 56% too low to 31% too high, and four disputed or doubtful measurements were missed by factors of 2 to 9.", "known_errors": "Cells' barriers scatter by a median 21% of their mean. A missed chain leaves a barrier too high, and a missed site too low. Searched twice as hard from another seed, 11 barriers under 2.8 eV moved by a mean of 7% (37% at worst). Higher ones are usually too high: 11 moved by a mean of 12% (39% at worst), mostly downwards. The RPA, at r²SCAN's structures, differed from 113 full shells' barriers by a mean of 4%, and VASP's r²SCAN from 14 barriers by 1%. In cells four times as large, 9 barriers at charge +1 moved by a mean of 1.4%, and 3 other saddles weren't found again. Real films have rarer and deeper traps, and other defects, than a few small cells do.", "film_alone": {"atoms_in_a_cell": {"O": 81, "W": 27}, "density_g_per_cm3": 5.0, "gap_at_Γ_eV": {"r²SCAN": 2.71, "r²SCAN+rVV10": 2.71, "PBEsol": 2.35, "HSE06": 3.7, "DD-PBE0": 4.81}}, "definitions": "A cell's barrier is the highest top on the lowest chain of hops found that takes the guest from its lowest site to a site at least 10 Å away, and counts from the lowest site. The search, in r²SCAN, pulled the guest from the low sites in many directions, ran elastic bands between some of them, converged the saddles that mattered, and relaxed to both sides of each. The other methods were run only at the first site and r²SCAN's one or two highest tops, so they can miss their own highest. It's that atom's own barrier, with no field and no other defect. The charge is the whole cell's, and the barrier has no correction for its images. The film's strain energy is that of its atoms as they stand, with the guest taken away, over the untouched film. Its lasting change compares the last site with the first, each emptied and relaxed. Two of the film's atoms count as bonded up to 0.33 Å over their covalent radii's sum, unless both are Si, Ge, B or P and they share two or more N, O or C neighbours. A bond is listed as broken or made only if their distance also changes by over 0.5 Å, and a metal's contacts with metals, Si or Ge aren't listed.", "this_charge's_mean_energy_over_the_stablest_at_mid-gap_eV": {"r²SCAN": 3.26, "HSE06": 4.51}, "methods_spread_percent_of_r²SCAN's": 28, "methods_agree_on_the_cells'_order": false, "by_cell": {"cell 1": {"search": "8 paths that a learned potential proposed, 408 pulls and 15 bands met 288 sites and 52 converged saddles, in 27,775 force calls, of which the last 2,695 gained little or nothing. It had gone on from a lower site that was found after it first ended.", "r²SCAN": {"lowest_site": {"film's_bonds_changed": {"broken": {"W–O": 12}, "made": {"W–O": 10}}, "neighbours_Å": "O 1.94, O 1.95, O 2.00, O 2.02, O 2.48", "guest's_Bader_charge_e": 1.52, "cell's_moment_μB": 2.0, "guest's_Hirshfeld_moment_μB": 1.8, "film's_strain_energy_eV": 1.84, "atoms_within_3.6_Å_of_the_guest_xyz": "O 0.90 -0.37 1.68; O -0.62 -1.84 0.13; O 0.64 1.88 0.22; O -0.86 0.17 -1.82; O 2.17 -0.66 -0.99; W 2.38 2.24 -0.02; W -0.29 -3.42 0.84; O 2.93 1.25 1.54; W 2.40 -0.17 2.64"}, "highest_top": {"distance_from_the_lowest_site_Å": 6.5, "film's_bonds_changed_since_then": {"broken": {"W–O": 3}}, "neighbours_Å": "O 2.06, O 2.21, O 2.41, O 2.47", "guest's_Bader_charge_e": 1.06, "cell's_moment_μB": 4.0, "guest's_Hirshfeld_moment_μB": 2.9, "highest_filled_level": {"over_the_film's_valence_edge_eV": 2.57, "share_on_the_guest": 0.56}, "film's_strain_energy_eV": 1.17, "atoms_within_3.6_Å_of_the_guest_xyz": "O -1.23 1.11 -1.22; O 0.71 1.36 1.60; O -0.93 -2.19 -0.41; O 1.67 -1.66 -0.76; W 0.50 -2.88 -1.10; W -0.70 1.94 2.49; O -1.75 2.60 1.28"}, "hops": [{"top_eV": 1.98, "top_is": "the highest point of a pull or a band, as no saddle converged", "neighbours_at_the_top_Å": "O 2.09, O 2.15, O 2.17", "next_site_eV": 0.73, "neighbours_there_Å": "O 1.93, O 2.01, O 2.04, O 2.04, O 2.29", "guest_moves_Å": 3.1, "film's_largest_move_Å": 0.9}, {"top_eV": 1.79, "top_is": "the highest point of a pull or a band, as no saddle converged", "neighbours_at_the_top_Å": "O 1.92, O 1.99, O 2.03, O 2.48", "next_site_eV": 0.54, "neighbours_there_Å": "O 1.91, O 1.95, O 2.04, O 2.08, O 2.29", "guest_moves_Å": 0.2, "film's_largest_move_Å": 0.9}, {"top_eV": 2.57, "neighbours_at_the_top_Å": "O 2.00, O 2.08, O 2.64", "next_site_eV": 1.53, "neighbours_there_Å": "O 2.05, O 2.10, O 2.13, O 2.16", "guest_moves_Å": 3.7, "film's_largest_move_Å": 1.8, "lesser_sites_passed": 1}, {"top_eV": 2.2, "top_is": "the highest point of a pull or a band, as no saddle converged", "neighbours_at_the_top_Å": "O 1.93, O 2.01, O 2.46", "next_site_eV": 1.72, "neighbours_there_Å": "O 1.93, O 1.99, O 2.31", "guest_moves_Å": 1.0, "film's_largest_move_Å": 0.7}, {"top_eV": 2.59, "top_is": "the highest point of a pull or a band, as no saddle converged", "neighbours_at_the_top_Å": "O 1.99, O 2.18, O 2.19, O 2.26", "next_site_eV": 1.81, "neighbours_there_Å": "O 1.94, O 2.09, O 2.17, O 2.56", "guest_moves_Å": 0.9, "film's_largest_move_Å": 1.0}, {"neighbours_at_the_top_Å": "O 2.06, O 2.21, O 2.41, O 2.47", "next_site_eV": 2.2, "neighbours_there_Å": "O 1.98, O 2.10, O 2.17, O 2.40", "guest_moves_Å": 6.5, "film's_largest_move_Å": 0.7, "lesser_sites_passed": 4}], "film's_bonds_changed_at_the_end": {"broken": {"W–O": 3}}, "lasting_change_in_the_film_eV": 0.3}}, "cell 2": {"search": "13 paths that a learned potential proposed, 951 pulls and 39 bands met 804 sites and 116 converged saddles, in 66,668 force calls, of which the last 9,500 gained little or nothing. It had gone on from a lower site that was found after it first ended.", "r²SCAN": {"lowest_site": {"film's_bonds_changed": {"broken": {"W–O": 18}, "made": {"W–O": 19}}, "neighbours_Å": "O 1.94, O 1.98, O 1.99, O 2.13, W 2.31", "guest's_Bader_charge_e": 1.02, "cell's_moment_μB": 0, "highest_filled_level": {"over_the_film's_valence_edge_eV": 1.49, "share_on_the_guest": 0.58}, "film's_strain_energy_eV": 4.55, "atoms_within_3.6_Å_of_the_guest_xyz": "O 0.81 -1.71 0.43; O -0.61 1.44 -1.22; O 1.86 0.72 0.07; O -1.58 -1.15 -0.85; W -1.01 0.66 1.97; O -2.65 0.04 1.11; O -0.83 -1.05 2.87; O -1.22 2.55 1.46; O -1.01 -0.18 -3.20; W -2.93 -1.73 0.64; W 3.43 0.36 0.83; W -1.13 1.69 -2.91; O 0.28 1.28 3.35"}, "highest_top": {"distance_from_the_lowest_site_Å": 7.2, "film's_bonds_changed_since_then": {"broken": {"W–O": 8}, "made": {"W–O": 4}}, "neighbours_Å": "O 1.97, O 2.02, O 2.20, O 2.22", "guest's_Bader_charge_e": 0.79, "cell's_moment_μB": 0.0, "guest's_Hirshfeld_moment_μB": 0.12, "highest_filled_level": {"over_the_film's_valence_edge_eV": 2.2, "share_on_the_guest": 0.6}, "film's_strain_energy_eV": 1.97}, "hops": [{"top_eV": 2.36, "neighbours_at_the_top_Å": "O 1.97, O 2.02, O 2.09, O 2.16, W 2.36, O 2.60", "next_site_eV": 1.42, "neighbours_there_Å": "O 2.02, O 2.02, O 2.02, O 2.05, O 2.09, O 2.44, W 2.55", "guest_moves_Å": 1.0, "film's_largest_move_Å": 3.2, "lesser_sites_passed": 7}, {"top_eV": 2.85, "neighbours_at_the_top_Å": "O 1.98, O 2.04, O 2.15, O 2.15, O 2.17", "next_site_eV": 2.07, "neighbours_there_Å": "O 1.93, O 1.95, O 2.01, O 2.02, O 2.14", "guest_moves_Å": 2.6, "film's_largest_move_Å": 2.0, "lesser_sites_passed": 3}, {"top_eV": 3.17, "top_is": "the highest point of a pull or a band, as no saddle converged", "neighbours_at_the_top_Å": "O 1.93, O 1.94, O 1.97, O 2.01, O 2.34, W 2.36, O 2.55", "next_site_eV": 1.49, "neighbours_there_Å": "O 1.99, O 2.02, O 2.04, O 2.09, O 2.18, O 2.19", "guest_moves_Å": 3.0, "film's_largest_move_Å": 1.4, "lesser_sites_passed": 5}, {"neighbours_at_the_top_Å": "O 1.97, O 2.02, O 2.20, O 2.22", "next_site_eV": 0.81, "neighbours_there_Å": "O 1.94, O 2.01, O 2.07, W 2.31, O 2.32, O 2.34", "guest_moves_Å": 3.1, "film's_largest_move_Å": 1.4, "lesser_sites_passed": 8}, {"top_eV": 3.11, "top_is": "the highest point of a pull or a band, as no saddle converged", "neighbours_at_the_top_Å": "O 1.93, O 1.94, O 1.96, O 2.32, W 2.66", "next_site_eV": 0.97, "neighbours_there_Å": "O 1.99, O 2.00, O 2.00, O 2.01, O 2.05", "guest_moves_Å": 2.2, "film's_largest_move_Å": 3.1, "lesser_sites_passed": 1}, {"top_eV": 2.34, "top_is": "the highest point of a pull or a band, as no saddle converged", "neighbours_at_the_top_Å": "O 1.94, O 1.96, O 1.97, O 2.30", "next_site_eV": 1.59, "neighbours_there_Å": "O 1.90, O 2.03, O 2.04, O 2.12, O 2.14", "guest_moves_Å": 1.9, "film's_largest_move_Å": 2.5}], "film's_bonds_changed_at_the_end": {"broken": {"W–O": 11}, "made": {"W–O": 7}}, "lasting_change_in_the_film_eV": 0.43}}}, "doubts": ["Some of these results are doubtful; see the notes after them."], "notes_on_the_results": {"doubts": ["At the lowest site in cell 1, in r²SCAN, r²SCAN+rVV10, PBEsol, HSE06 and DD-PBE0, an electron lies in the film, away from the guest.", "At the lowest site in cell 1, the program questions the state or energy in HSE06 (gap_may_close).", "At the highest top in cell 1, in r²SCAN, r²SCAN+rVV10, PBEsol, HSE06 and DD-PBE0, an electron lies in the film, away from the guest.", "At the highest top in cell 1, the state in r²SCAN, r²SCAN+rVV10, PBEsol, HSE06 and DD-PBE0 has a moment of about 4 μB, but the structure was found with 2.", "In the single step over the highest top in cell 1, one of the film's atoms moves 2.4 Å, and the guest only 0.3 Å. That may be what frees the guest, or a lower chain may avoid it.", "At the highest top in cell 2, the state in DD-PBE0 has opposite spins on different atoms, but the structure was found without spin."]}, "run_times": ["further relaxations at one charge, in r²SCAN at the searches' cutoff, in our DFT code, 2 runs (109 atoms): 3,860 to 15,863 s each on 16 vCPUs (Intel Xeon).", "a stretch of the search for hops, in r²SCAN at the searches' cutoff, in our DFT code, 9 runs (109 atoms): 193 to 4,230 s each on one H100.", "bands that could complete a lower chain, in r²SCAN at the searches' cutoff, in our DFT code, 3 runs (109 atoms): 53 to 91 s each on one H100.", "relaxations of the film with the guest taken out, in r²SCAN at the searches' cutoff, in our DFT code, 4 runs (108 atoms): 487 to 852 s each on 4 vCPUs (AMD EPYC, AMD EPYC 9755).", "single points in r²SCAN, with the search for lower states, in our DFT code, 10 runs (108 to 109 atoms): 111 to 6,072 s each on 8 vCPUs (AMD EPYC 9755).", "searches for saddles and their ends with a learned potential, and not DFT, 6 runs (109 atoms): 433 to 975 s each on one shared H100.", "saddles from proposed paths, in r²SCAN at the searches' cutoff, in our DFT code, 3 runs (109 atoms): 317 to 817 s each on one H100.", "single points in r²SCAN, then r²SCAN+rVV10, then PBEsol, with the search for lower states, in our DFT code, 5 runs (109 atoms): 606 to 1,767 s each on 8 vCPUs (AMD EPYC 9755).", "single points in HSE06, then DD-PBE0, with the search for lower states, in our DFT code, 4 runs (109 atoms): 68 to 112 s each on one H100.", "single points in HSE06, then DD-PBE0, with the search for lower states, in our DFT code (109 atoms): 4,381 s on 16 vCPUs (AMD EPYC 9755).", "a stretch of the search for hops, in r²SCAN at the searches' cutoff, in our DFT code, 2 runs (109 atoms): 3,193 to 8,817 s each on 16 vCPUs (Intel Xeon)."]}